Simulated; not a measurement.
{"film": "amorphous Na₂Si₂O₅", "gas": "HF", "bond": "Na–O", "reaction": "Na–O + HF → Na–F + H–O", "method": "Plane-wave PAW DFT in VASP 6.6.1, at Γ, in fixed periodic cells with one molecule and no spin. The learned potential PET-MAD, with D3(BJ), proposed paths from each bond's roomiest sides, chose the bonds that DFT repeats, and chose the optimiser's steps. r²SCAN+rVV10 converged every minimum and saddle on its own forces at 400 eV, and relaxed down both sides of each saddle. Vibrations, and the energies that an outcome or a doubt quotes, are also at those settings. The other energies are single points at those structures, at 600 eV and with harder PAW datasets for most non-metals, in r²SCAN+rVV10, r²SCAN, rev-vdW-DF2 and PBE0-D3(BJ), of which the last three may prefer other structures. The top and the products were also tried as a triplet and with opposed spins, in r²SCAN+rVV10.", "cells": "The film is modelled by 6 periodic cells, with no surface, which were chosen from 8 for a low energy, a wide gap and few dangling bonds. First the learned potential PET-MAD-S 1.6 quenched them from the melt at a median of about 70 K/ps, with springs to keep hot anions from pairing. r²SCAN, in an earlier build of our DFT code, then aged each by keeping whichever of over 100 local disturbances lowered it, and r²SCAN+rVV10 relaxed it to zero stress. This record uses 3 of them, with their atoms relaxed again in VASP.", "atoms_in_a_cell": {"Na": 24, "O": 60, "Si": 24}, "check_against_measurements": "These reactions missed our check against the literature, which is thin, and covers only H₂O and H₂ at Si–O, Ge–O, Si–Si and Si–N. With zero-point energies, r²SCAN+rVV10's lowest energies of reaction were 0.5 to 1.6 eV under four measured enthalpies, in silica, a sodium silicate and amorphous silicon, with one sign right. That mean error of 1.1 eV, or 530% of their size, misses both our first mark of 35% and the looser 0.3 eV that replaced it. Looking afterwards, we found each measured value between our lowest and typical ones, so these quickly made cells' most strained bonds are probably weaker than those that such measurements see. Only two of three measured orders were right, as H₂ came out harder to free from silicon than from its nitride. Two barriers met their mark of 25% on average, which says little: H₂'s release from silicon was 36% too high, and SiO₂'s typical barrier for H₂O matched a value that a model only extrapolates from the growth of cracks.", "known_errors": "In 14 such reactions of small molecules, all four functionals put the top too low against CCSD(T), by 0.16 to 0.23 eV on average (12 to 18%). So their agreement doesn't bound the error, and a rate may be 10³ to 10⁴ times too high at 25 °C, though tunnelling would raise the true one. Their energies of reaction were 0.03 to 0.05 eV off (4 to 8%). At 26 bonds in films, none of them a sulphide or selenide, our second DFT code agreed in r²SCAN+rVV10 to about 0.01 eV (1 to 2%). So did a 2×2×2 mesh, but for In₂O₃ and silicon's Si–Si, where it was 0.05 to 0.08 eV higher (3 to 13%). The search can miss the molecule's lowest pose near a bond, which leaves a barrier too low. The rest is by the learned potential. In a cell twice as wide, tops moved by 0.05 eV on average (3%) and products by 0.08 eV (13%), mostly down. The choice of random bonds leaves a typical value unsure by about 0.2 eV (11% of a top, and 27% of an energy of reaction), and a lowest value depends on these cells' few most strained bonds. The search is less sure in a film with a metal. In three of six such cases, twice the effort found a top or products 0.3 to 0.4 eV lower (about half the lowest values' mean size). It moved medians by up to 0.4 eV (45% of their mean size) for H₂O, and by up to 1.9 eV (160%) for HBr in Al₂O₃, so a large molecule's typical values in a dense film mean little.", "definitions": "The molecule H–Y splits across one of the film's bonds M–X, to give M–Y and X–H. Here M is Na, X is O, and Y is the molecule's F. At a metal, Y usually ends among several cations, of which M is only one and needn't be the nearest, so a film's different bonds can give much the same products. Energies over the free gas include the strain of making room in a cell of fixed volume, which a surface would spare, and which can outweigh the bonds' own energies in a dense film or for a large molecule. The molecule reacts alone, inside the film. A second molecule, a surface, a charge or a radical can lower the barrier greatly. Other reactions, as where H goes to an atom that isn't bonded to M, weren't searched, and may be easier or end lower. These products too may lie lower once they have moved further apart. The top is the path's highest saddle, and the barrier counts from the lowest minimum found before it, which is usually the intact molecule near the bond or bound to M. Its way through the film to that minimum isn't included, and may be the slower step. The potential also proposed other forms of the molecule and of the products near the path's two ends, and the ways between those and the path weren't followed. The energy of reaction is that of the products' lowest form found. Where the film relaxed lower once the gas was taken away, energies count from that. Rates are for one bond, by harmonic transition-state theory, with no tunnelling or back reaction. Only the molecule, M, X and X's own H vibrate, none more softly than 60 cm⁻¹. A prefactor goes with the barrier as given, and so holds the zero-point term. The rate at 1 bar is the rate once there times the chance that a molecule is there, in equilibrium with an ideal gas, and free energies have each gas at 1 bar. The film needn't last at these temperatures.", "search": "The cells have 286 such bonds. The potential searched 24 at random, and 24 more whose tops or products were their cell's lowest in a quicker look at the rest. At the random ones it found the molecule falling apart once it was put there at 14, products that didn't last at 4, other bonds reacting too or instead at 3, a saddle at 1, no path at 1 and the molecule splitting at another bond first at 1. Those counts aren't DFT's.", "summary_eV": {"the lowest top over the free gas": {"note": "Of the 5 bonds studied, the molecule falls apart with no barrier once it's put there at 3 and falls apart from a start with the bond already open at 2. The lowest start from which it falls apart lies about 1.3 eV under the free gas, in r²SCAN+rVV10."}, "the barrier at the bond with the lowest top": {"note": "Of the 5 bonds studied, the molecule falls apart with no barrier once it's put there at 3 and falls apart from a start with the bond already open at 2."}, "the lowest energy of reaction": {"r²SCAN+rVV10": -2.04, "r²SCAN": -1.91, "rev-vdW-DF2": -1.89, "PBE0-D3(BJ)": -1.95}, "a typical top over the free gas": {"note": "Of the 3 typical bonds studied, the molecule falls apart with no barrier once it's put there at 2 and falls apart from a start with the bond already open at 1."}, "a typical barrier": {"note": "None is given at a metal, where it would mostly measure dragging a bound molecule from another cation to a crowded bond."}, "a typical energy of reaction": {"r²SCAN+rVV10": -0.97, "r²SCAN": -0.82, "rev-vdW-DF2": -0.77, "PBE0-D3(BJ)": -0.83, "note": "It's over 3 bonds. The potential found a path of this reaction's own at only 15 of 24 random bonds. M and X stay bonded at 2 of them."}}, "methods_agree_on": {"the sign of the lowest energy of reaction": true, "the sign of a typical energy of reaction": true, "the order of their energies of reaction": true}, "bonds": [{"cell": 1, "atoms_M_and_X": [3, 55], "chosen_for": "a low top", "outcome": "Once put beside the bond, the molecule falls apart with no barrier. It was let go from a structure that the potential had relaxed with the molecule held together, which is no minimum, and which r²SCAN+rVV10 at 400 eV puts about 1.3 eV under the free gas. M and X stay bonded in the products.", "over_the_free_gas_and_the_bare_film_eV": {"products": {"r²SCAN+rVV10": -1.83, "r²SCAN": -1.69, "rev-vdW-DF2": -1.63, "PBE0-D3(BJ)": -1.72}}, "r²SCAN+rVV10": {"zero-point_energies_to_add_eV": {"products": 0.09}, "bare_film": {"M's_neighbours_Å": "O 2.14, O 2.34, O 2.46, O 2.55, O 2.68", "X's_neighbours_Å": "Si 1.57, Na 2.29, Na 2.55, Na 2.70", "angles_at_X_from_M_degrees": [84, 89, 161], "distances_Å": {"M–X": 2.55}, "Bader_charges": {"M": 0.88, "X": -1.61}, "gap_at_Γ_eV": {"r²SCAN+rVV10": 4.21, "PBE0-D3(BJ)": 6.2}}, "products": {"distances_Å": {"M–X": 3.01, "M–Y": 2.32, "Y–H": 1.4, "X–H": 1.04}, "Bader_charges": {"M": 0.88, "X": -1.53, "Y": -0.85, "H": 0.69}, "Y's_neighbours_Å": "Na 2.31, Na 2.32, Na 2.36, Na 2.53", "other_bonds_changed": {"made": {"Na–F(Y)": 3}}, "gap_at_Γ_eV": {"r²SCAN+rVV10": 4.2, "PBE0-D3(BJ)": 6.18}}, "atoms_about_M_in_the_products_Å": "Na(M) 0.00 0.00 0.00; O 0.30 1.16 -1.81; O 1.18 -1.76 0.93; F(Y) -2.28 0.27 -0.36; O 1.03 0.90 1.92; H(H) -1.92 -0.60 -1.40; O 2.75 0.89 -0.17; O(X) -1.70 -1.34 -2.09; O -1.17 -2.84 0.05; Si -0.99 -2.68 -1.57; O 0.65 -2.87 -1.46; Na -2.83 -1.58 0.91; Na -2.19 2.79 -0.21; O -1.17 0.77 -4.08; Na -4.61 0.55 -0.55; O -1.60 -3.91 -2.45; Na -3.71 -1.34 -3.22", "rates": {"25 °C": {"free_energy_of_reaction_eV": -1.33}, "400 °C": {"free_energy_of_reaction_eV": -0.74}, "900 °C": {"free_energy_of_reaction_eV": 0.02}}}}, {"cell": 1, "atoms_M_and_X": [4, 78], "chosen_for": "being typical", "outcome": "Once put beside the bond, the molecule falls apart with no barrier. It was let go from a structure that the potential had relaxed with the molecule held together, which is no minimum, and which r²SCAN+rVV10 at 400 eV puts about 0.8 eV under the free gas. M and X stay bonded in the products.", "over_the_free_gas_and_the_bare_film_eV": {"products": {"r²SCAN+rVV10": -1.01, "r²SCAN": -0.87, "rev-vdW-DF2": -0.78, "PBE0-D3(BJ)": -0.89}}, "r²SCAN+rVV10": {"zero-point_energies_to_add_eV": {"products": 0.06}, "bare_film": {"M's_neighbours_Å": "O 2.23, O 2.25, O 2.32, O 2.60, O 2.70", "X's_neighbours_Å": "Si 1.58, Na 2.23, Na 2.32, Na 2.69", "angles_at_X_from_M_degrees": [97, 97, 134], "distances_Å": {"M–X": 2.23}, "Bader_charges": {"M": 0.88, "X": -1.62}, "gap_at_Γ_eV": {"r²SCAN+rVV10": 4.21, "PBE0-D3(BJ)": 6.2}}, "products": {"distances_Å": {"M–X": 2.34, "M–Y": 2.3, "Y–H": 1.28, "X–H": 1.09}, "Bader_charges": {"M": 0.87, "X": -1.55, "Y": -0.83, "H": 0.67}, "Y's_neighbours_Å": "Na 2.26, Na 2.30, Na 2.44, Na 2.59", "other_bonds_changed": {"made": {"Na–F(Y)": 3}, "parted": {"Na–O(X)": 1}}, "gap_at_Γ_eV": {"r²SCAN+rVV10": 4.21, "PBE0-D3(BJ)": 6.19}}, "atoms_about_M_in_the_products_Å": "Na(M) 0.00 0.00 0.00; H(H) 0.48 1.85 0.85; O 1.69 -1.18 -0.65; O -1.88 0.06 -1.24; F(Y) 0.51 2.21 -0.37; O(X) 0.44 1.38 1.84; O -1.64 -1.59 0.85; Si -2.63 -0.98 -0.31; Na -1.78 2.38 -1.20; Na 2.63 1.65 -0.91; Na -2.05 2.87 1.71; Si 0.89 2.52 2.89; O -1.41 4.30 0.01; O 1.47 3.79 2.11; O -0.48 3.05 3.60; O 2.01 1.98 3.95; Na 0.59 4.76 -0.84", "rates": {"25 °C": {"free_energy_of_reaction_eV": -0.54}, "400 °C": {"free_energy_of_reaction_eV": 0.04}, "900 °C": {"free_energy_of_reaction_eV": 0.8}}}}, {"cell": 1, "atoms_M_and_X": [10, 25], "chosen_for": "being typical", "outcome": "With the bond already open, the molecule falls apart. It was let go from a structure that the potential had relaxed with the molecule held together, which is no minimum, and which r²SCAN+rVV10 at 400 eV puts about 0.5 eV under the free gas. ", "over_the_free_gas_and_the_bare_film_eV": {"products": {"r²SCAN+rVV10": -1.03, "r²SCAN": -0.88, "rev-vdW-DF2": -0.88, "PBE0-D3(BJ)": -0.89}}, "r²SCAN+rVV10": {"zero-point_energies_to_add_eV": {"products": 0.09}, "bare_film": {"M's_neighbours_Å": "O 2.31, O 2.32, O 2.39, O 2.49", "X's_neighbours_Å": "Si 1.58, Na 2.39, Na 2.39, Na 2.40, Na 2.43, Na 2.68", "angles_at_X_from_M_degrees": [80, 81, 105, 117, 155], "distances_Å": {"M–X": 2.39}, "Bader_charges": {"M": 0.89, "X": -1.62}, "gap_at_Γ_eV": {"r²SCAN+rVV10": 4.21, "PBE0-D3(BJ)": 6.2}}, "products": {"distances_Å": {"M–X": 3.54, "M–Y": 2.24, "Y–H": 1.34, "X–H": 1.05}, "Bader_charges": {"M": 0.89, "X": -1.55, "Y": -0.84, "H": 0.69}, "Y's_neighbours_Å": "Na 2.24, Na 2.24, Na 2.34, Na 2.35", "other_bonds_changed": {"made": {"Na–O": 2, "Na(M)–O": 2, "Na–F(Y)": 3}, "parted": {"Na(M)–O": 2, "Na–O": 2}}, "gap_at_Γ_eV": {"r²SCAN+rVV10": 4.12, "PBE0-D3(BJ)": 6.09}}, "atoms_about_M_in_the_products_Å": "Na(M) 0.00 0.00 0.00; O -2.02 -0.13 -0.84; F(Y) -0.10 -2.23 -0.16; O 1.06 1.54 1.70; O 0.96 2.26 -0.74; O 1.51 0.24 -2.14; H(H) -1.01 -2.46 0.80; Na 1.93 -2.21 0.77; Na -3.29 -0.73 0.79; O(X) -1.91 -2.68 1.29; O 0.59 -2.38 2.60; O 1.91 -2.46 -1.89; Na -2.05 -2.70 -1.35; O -1.91 -0.84 3.33; Si -2.11 -2.40 2.87; Na 0.76 -4.25 -0.97; O -1.41 -3.49 3.87; O -3.73 -2.63 3.05; Na -1.74 -5.13 1.03; Na -4.66 -3.70 1.02", "rates": {"25 °C": {"free_energy_of_reaction_eV": -0.53}, "400 °C": {"free_energy_of_reaction_eV": 0.06}, "900 °C": {"free_energy_of_reaction_eV": 0.83}}}}, {"cell": 2, "atoms_M_and_X": [24, 43], "chosen_for": "being typical", "outcome": "Once put beside the bond, the molecule falls apart with no barrier. It was let go from a structure that the potential had relaxed with the molecule held together, which is no minimum, and which r²SCAN+rVV10 at 400 eV puts about 0.3 eV under the free gas. M and X stay bonded in the products.", "over_the_free_gas_and_the_bare_film_eV": {"products": {"r²SCAN+rVV10": -0.85, "r²SCAN": -0.72, "rev-vdW-DF2": -0.65, "PBE0-D3(BJ)": -0.7}}, "r²SCAN+rVV10": {"zero-point_energies_to_add_eV": {"products": 0.09}, "bare_film": {"M's_neighbours_Å": "O 2.24, O 2.31, O 2.44, O 2.57, O 2.64", "X's_neighbours_Å": "Si 1.59, Na 2.16, Na 2.24, Na 2.26, Na 2.56", "angles_at_X_from_M_degrees": [96, 99, 101, 170], "distances_Å": {"M–X": 2.24}, "Bader_charges": {"M": 0.88, "X": -1.62}, "gap_at_Γ_eV": {"r²SCAN+rVV10": 4.05, "PBE0-D3(BJ)": 6.0}}, "products": {"distances_Å": {"M–X": 2.55, "M–Y": 2.32, "Y–H": 1.35, "X–H": 1.04}, "Bader_charges": {"M": 0.89, "X": -1.54, "Y": -0.84, "H": 0.66}, "Y's_neighbours_Å": "Na 2.29, Na 2.32, Na 2.36, Na 2.37", "other_bonds_changed": {"made": {"Na–F(Y)": 3, "Na–O": 10}, "parted": {"Na–O": 9, "Na(M)–O": 1}}, "gap_at_Γ_eV": {"r²SCAN+rVV10": 4.12, "PBE0-D3(BJ)": 6.1}}, "atoms_about_M_in_the_products_Å": "Na(M) 0.00 0.00 0.00; O -0.23 -1.70 1.48; H(H) 2.04 0.99 -0.28; F(Y) 1.60 1.41 0.92; O 0.06 -1.49 -1.88; O(X) 2.17 0.54 -1.21; O 0.40 2.34 -1.37; O -1.20 1.40 2.04; Si 1.55 1.56 -2.34; Na 2.48 -1.64 -1.57; Na 0.20 3.18 1.28; O 0.71 0.65 -3.41; Na 3.40 -0.10 1.17; O 1.18 1.04 3.50; Na 2.78 2.45 2.68; O 2.66 2.51 -2.91; Na 2.79 3.78 -0.30; O 4.25 2.04 0.48; O 4.61 -0.96 -0.58; Na 4.48 1.11 -1.58", "rates": {"25 °C": {"free_energy_of_reaction_eV": -0.35}, "400 °C": {"free_energy_of_reaction_eV": 0.23}, "900 °C": {"free_energy_of_reaction_eV": 0.98}}}}, {"cell": 3, "atoms_M_and_X": [2, 77], "chosen_for": "a low top and low products", "outcome": "With the bond already open, the molecule falls apart. It was let go from a structure that the potential had relaxed with the molecule held together, which is no minimum, and which r²SCAN+rVV10 at 400 eV puts about 1.3 eV under the free gas. The products' lowest form is 0.09 eV under the path's own end.", "over_the_free_gas_and_the_bare_film_eV": {"products": {"r²SCAN+rVV10": -2.04, "r²SCAN": -1.91, "rev-vdW-DF2": -1.89, "PBE0-D3(BJ)": -1.95}}, "r²SCAN+rVV10": {"zero-point_energies_to_add_eV": {"products": 0.07}, "bare_film": {"M's_neighbours_Å": "O 2.20, O 2.30, O 2.33", "X's_neighbours_Å": "Si 1.58, Na 2.16, Na 2.20", "angles_at_X_from_M_degrees": [87, 145], "distances_Å": {"M–X": 2.2}, "Bader_charges": {"M": 0.89, "X": -1.62}, "gap_at_Γ_eV": {"r²SCAN+rVV10": 3.9, "PBE0-D3(BJ)": 5.85}}, "products": {"distances_Å": {"M–X": 3.28, "M–Y": 2.15, "Y–H": 3.04, "X–H": 0.97}, "Bader_charges": {"M": 0.89, "X": -1.5, "Y": -0.89, "H": 0.66}, "Y's_neighbours_Å": "Na 2.15, Na 2.16, Na 2.28, Na 2.29", "other_bonds_changed": {"made": {"Na(M)–O": 1, "Na–F(Y)": 3}, "parted": {"Na–O": 2}}, "gap_at_Γ_eV": {"r²SCAN+rVV10": 4.07, "PBE0-D3(BJ)": 6.05}}, "atoms_about_M_in_the_products_Å": "Na(M) 0.00 0.00 0.00; F(Y) 0.17 -0.57 -2.06; O 0.17 2.42 -0.15; O -1.95 -1.46 0.69; O 1.44 -1.64 1.30; H(H) -2.71 -0.04 -1.27; O(X) -3.09 0.73 -0.83; Na 2.42 -0.40 -2.52; Na 0.52 -2.83 -2.03; Na -3.37 0.45 1.33; Si -2.53 -2.67 -0.14; Na -0.36 0.89 -3.57; O -2.20 -2.49 -1.76; Si -3.95 1.88 -1.63; O -3.02 -0.90 -3.63; O 1.40 0.09 -4.64; O -3.49 3.33 -1.25; O -3.56 1.64 -3.24; O -5.55 1.56 -1.53", "rates": {"25 °C": {"free_energy_of_reaction_eV": -1.59}, "400 °C": {"free_energy_of_reaction_eV": -1.09}, "900 °C": {"free_energy_of_reaction_eV": -0.45}}}}, {"cell": 3, "atoms_M_and_X": [19, 40], "chosen_for": "being typical", "no_result": "r²SCAN+rVV10 gave no result here. The path has a hump, at which no saddle was found."}], "run_times": ["r²SCAN+rVV10 relaxation of the film alone, in VASP, 3 runs (108 atoms): 309 to 1,136 s each on 16 vCPUs (AMD EPYC, Intel Xeon).", "a search for the reaction's paths with the learned potential PET-MAD and D3(BJ), 3 runs (110 atoms): 3,404 to 7,884 s each on 8 vCPUs (AMD EPYC, Intel Xeon).", "r²SCAN+rVV10 search for the saddle and its two sides, in VASP, with the learned potential PET-MAD choosing the steps, 6 runs (110 atoms): 727 to 8,671 s each on 16 vCPUs (AMD EPYC, Intel Xeon).", "r²SCAN+rVV10 relaxation of the products, in VASP, with the learned potential PET-MAD choosing the steps, 6 runs (110 atoms): 368 to 1,598 s each on 16 vCPUs (AMD EPYC, Intel Xeon).", "single points in r²SCAN+rVV10, then rev-vdW-DF2, then r²SCAN, then PBE0-D3(BJ), in VASP, 9 runs (2 to 110 atoms): 238 to 2,925 s each on 16 vCPUs (AMD EPYC, Intel Xeon).", "r²SCAN+rVV10 vibrations of the reacting atoms, by finite differences, in VASP, 10 runs (108 to 110 atoms): 809 to 2,842 s each on 16 vCPUs (AMD EPYC, Intel Xeon).", "r²SCAN+rVV10 single points with no spin, opposed spins and as a triplet, in VASP, 5 runs (110 atoms): 1,125 to 3,606 s each on 16 vCPUs (AMD EPYC, Intel Xeon).", "r²SCAN+rVV10 relaxation of the film once the gas is taken out, in VASP, with the learned potential PET-MAD choosing the steps, 5 runs (108 atoms): 862 to 1,131 s each on 16 vCPUs (AMD EPYC, Intel Xeon).", "r²SCAN+rVV10 relaxation and vibrations of the free gas, in VASP (2 atoms): 341 s on 16 vCPUs (Intel Xeon)."]}